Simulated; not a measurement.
{"formula": "La2Y3Sn4", "space_group": "P2_1/c", "property": "electric field gradients and quadrupole couplings", "method": {"name": "r²SCAN", "program": "dft", "known_error": "In our tests on 74 crystals, 83 quadrupole couplings of various elements lay typically 10% from the measured ones, and within 25% four times in five, though small ones can be far off."}, "notes": ["The gradients are for atoms at rest. Vzz is the tensor's principal value of largest size. A coupling is the size of eQVzz/h, for the isotope's tabulated quadrupole moment Q (Stone, IAEA, INDC(NDS)-0833, 2021). A site's number counts its element's sites in the structure's order.", "Spin–orbit coupling is left out, which can move the gradients at and beside Sn. In our tests it moved some heavy elements' by next to nothing, and Bi's in Bi₂Se₃ by over half."], "caution": "Some of these results are doubtful; see the notes after them.", "values": {"sites": {"La": {"Vzz_1e21_V_per_m2": -2.91, "asymmetry": 0.78, "Vzz_axis": "at 73° to its shortest bond (to Sn)", "isotope": "139La", "quadrupole_coupling_size_MHz": 14.5, "highest_NQR_line_MHz": 2.9}, "Y1": {"Vzz_1e21_V_per_m2": 2.21, "asymmetry": 0.88}, "Y2": {"Vzz_1e21_V_per_m2": 2.48, "asymmetry": 0.4}, "Sn1": {"Vzz_1e21_V_per_m2": 13.0, "asymmetry": 0.47}, "Sn2": {"Vzz_1e21_V_per_m2": 9.7, "asymmetry": 0.63}}}, "structure": {"cell": {"a": 8.456, "b": 8.399, "c": 8.186, "beta": 111.02}, "sites": [["La", "4e", 0.3064, 0.1795, 0.4384], ["Y", "2a", 0, 0, 0], ["Y", "4e", 0.2541, 0.6631, 0.261], ["Sn", "4e", 0.006, 0.1345, 0.6355], ["Sn", "4e", 0.414, 0.5413, 0.6613]], "relaxed_in": "r²SCAN", "starting_structure": "a calculated one from the Alexandria database"}, "ground_state": {"method": "r²SCAN", "program": "dft", "energy_above_hull_meV_per_atom": 0, "magnetic_order": "none"}, "notes_on_the_results": {"notes": ["At Y1, Y2, Sn1 and Sn2, a coarser mesh of k-points may change the gradient by up to a quarter, or by 0.04 × 10²¹ V/m² where it is small.", "Where the asymmetry is near 1, Vzz's sign and axis say little."]}, "run_times": {"this_property": ["r²SCAN single point with electric field gradients, 2 runs (18 atoms): 24 s (180 k-points) and 25 s (352 k-points) on 16 vCPUs (AMD EPYC)."]}}